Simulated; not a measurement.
{"formula": "SrInAl", "space_group": "Pnma", "property": "relaxed structure and formation energy", "method": {"name": "r²SCAN", "program": "dft", "known_error": "On alloys and other crystals with few anions or none in our tests, it missed measured formation enthalpies by 0.05 eV per atom and volumes by 1.5% on average. Its competing phases and elements may have used any of our builds. Put on one zero, their energies agreed within 0.13 meV per atom in nine of ten, but about one magnetic run in fifty ended in another state."}, "notes": ["A learned potential took the relaxation's first steps, and DFT finished it. No distortion of lower symmetry was looked for, except any that an order of spins or orbitals brings, so the crystal may be unstable against one.", "The hull is built from a list of measured and predicted phases of these elements, in the same method. Most of those were relaxed by a learned potential and then loosely by DFT, which in a few left the potential's cell as it was.", "The states at the Fermi level are averaged over about 0.1 eV.", "The formation energy is relative to fcc Sr (ferromagnetic in r²SCAN, unlike the real metal; the moments lower that metal by about 8 meV per Sr atom), tetragonal In and fcc Al."], "values": {"formation_energy_eV_per_atom": -0.443, "energy_above_hull_meV_per_atom": 17, "cohesive_energy_eV_per_atom": 3.04, "band_gap_eV": 0.0, "states_at_fermi_level_per_eV_per_atom": 0.21, "unenhanced_sommerfeld_coefficient_mJ_per_K2_per_mol_of_atoms": 0.5, "density_g_per_cm3": 4.64, "volume_Å3_per_atom": 27.34, "magnetic_order": "none", "dimensions_of_bonding": 3, "is_polar": false, "nearest_neighbours_Å": {"In–Al": 2.85, "Sr–Al": 3.34}, "neighbours": {"Sr": "6 Al at 3.34 to 3.69 Å, 6 In at 3.37 to 3.64 Å and 4 Sr (2 at 4.10 and 2 at 4.17 Å)", "In": "4 Al (1 at 2.85, 2 at 2.87 and 1 at 2.99 Å) and 6 Sr at 3.37 to 3.64 Å", "Al": "4 In (1 at 2.85, 2 at 2.87 and 1 at 2.99 Å) and 6 Sr at 3.34 to 3.69 Å"}, "lowest_mixture_of_other_formulas": [{"formula": "SrAl2", "space_group": "Imma", "share_of_atoms": 0.5, "formation_energy_eV_per_atom": -0.3, "structure_is_from": "the Materials Project"}, {"formula": "SrIn2", "space_group": "P6_3/mmc", "share_of_atoms": 0.5, "formation_energy_eV_per_atom": -0.621, "structure_is_from": "the Materials Project"}], "energy_above_that_mixture_meV_per_atom": 17}, "structure": {"cell": {"a": 8.06, "b": 4.949, "c": 8.226}, "sites": [["Sr", "4c", 0.001, 0.25, 0.2041], ["In", "4c", 0.1886, 0.25, 0.5894], ["Al", "4c", 0.3182, 0.25, 0.9118]], "relaxed_in": "r²SCAN", "before_relaxation": {"source": "a calculated one from the Alexandria database", "space_group": "Pnma", "cell": {"a": 8.025, "b": 4.95, "c": 8.352}, "sites": [["Sr", "4c", 0.0017, 0.25, 0.2038], ["In", "4c", 0.1902, 0.25, 0.589], ["Al", "4c", 0.3141, 0.25, 0.9119]]}}, "notes_on_the_results": {"notes": ["Another structure of this formula, one from the Materials Project in space group C2/m, lies 2 meV per atom below the crystal, which counts as a tie, and has nearly the same volume.", "No moments survive from a start with parallel spins.", "Its electrons could fill whole bands, but these overlap the next by at least 0.77 eV."]}, "run_times": {"relaxation_and_ground_state": ["The learned potential PET-MAD, first guess at the structure, which DFT may not use (12 atoms): 9 s on 4 vCPUs (AMD EPYC).", "r²SCAN single point, 3 runs (12 atoms): from 11 s (90 k-points, light settings) to 22 s (90 k-points, spin-polarised, light settings) on 4 vCPUs (AMD EPYC), summing to 51 s.", "r²SCAN single point (12 atoms, 300 k-points): 11 s on 16 vCPUs (AMD EPYC).", "r²SCAN relaxation, 2 runs (12 atoms, 5 steps): 12 s (128 k-points) and 14 s (300 k-points) on 16 vCPUs (AMD EPYC).", "r²SCAN single point with band energies (12 atoms, 144 k-points, bands at 145 k-points): 13 s on 16 vCPUs (AMD EPYC).", "Together these used 17 vCPU-minutes."]}}